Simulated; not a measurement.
{"formula": "SrSe3", "space_group": "P-42_1m", "property": "spin–orbit splittings at the band edges", "method": {"name": "r²SCAN with spin–orbit coupling", "program": "dft", "known_error": "In our tests on 11 semiconductors with no atom heavier than tellurium, r²SCAN's split-off energies were typically 5% under the measured ones (in Carrier and Wei, arXiv:cond-mat/0403409), while its gaps are usually too narrow, and its spin splittings have had only one test against measurement (Sakano et al., arXiv:1205.3005)."}, "notes": ["The bands, and so the gap, were made self-consistent with spin–orbit coupling, with no atom moved.", "Coordinates of k are in the reciprocal axes of the conventional cell.", "The remaining notes are on the crystal's structure and ground state.", "The gap in r²SCAN+rVV10 is typically 20 to 30% too narrow, by our tests."], "caution": "The crystal's structure or ground state is in some doubt; see the notes after the results.", "values": {"r²SCAN_gap_without_the_coupling_eV": 1.39, "r²SCAN_gap_with_the_coupling_eV": 1.37, "valence_top_at": "near k = (0.16, 0.16, 0.12)", "conduction_bottom_at": "Γ", "valence_spin_splitting_meV": 20, "conduction_spin_splitting_meV": 0, "conduction_spin_splitting_coefficient_α_eV_Å": 0.17}, "structure": {"cell": {"a": 7.146, "c": 4.016}, "sites": [["Sr", "2a", 0, 0, 0], ["Se", "2c", 0, 0.5, 0.1587], ["Se", "4e", 0.1972, 0.6972, 0.4877]], "relaxed_in": "r²SCAN+rVV10", "starting_structure": "a calculated one from the Alexandria database"}, "ground_state": {"method": "r²SCAN+rVV10", "program": "dft", "energy_above_hull_meV_per_atom": 32, "magnetic_order": "none"}, "notes_on_the_results": {"notes": ["Without the coupling, neither edge is a threefold level that lies clear of the other bands, so no split-off energy is given.", "Spins at the valence edge: the band's two branches lie 20 meV apart. The edge is a valley away from the k-points at which time reversal makes them meet, so it has no linear coefficient.", "Spins at the conduction edge: the band's two branches lie within 1 meV of each other. Near Γ they part by 2αk, with a linear coefficient α of 0.17 eV Å across [0 0 1] and next to nothing along it. The spins turn the opposite way to k as k goes round the point, in Dresselhaus's pattern. Their component along any one axis makes up at most 50% of their squared length, with each direction of k weighted by its splitting squared. Rashba's pattern makes up 0% of the spins' squared length, with the same weights.", "The remaining notes are on the crystal's structure and ground state.", "Learned potentials relaxed some other structures of this formula and put them higher, and DFT didn't calculate them, so one may still be lower."]}, "run_times": {"this_property": ["r²SCAN single point, 2 runs (8 atoms): 12 s (48 k-points) and 13 s (180 k-points) on 4 vCPUs (AMD EPYC).", "r²SCAN single point with band energies, 3 runs (8 atoms, 48 k-points): from 10 s (bands at 11 k-points) to 22 s (bands at 48 k-points) on 4 vCPUs (AMD EPYC), summing to 47 s.", "r²SCAN+SOC single point with band energies (8 atoms, 48 k-points, with a search for the band edges over many further k-points): 46 s on 16 vCPUs (AMD EPYC).", "Together these used 17 vCPU-minutes."]}}